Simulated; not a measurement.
{"formula": "Ba2PO3N", "space_group": "Pnma", "property": "large polarons", "method": {"name": "r²SCAN, by Fröhlich's model and Feynman's solution of it, from the band masses, the Born charges and the vibrations at Γ", "program": "dft", "known_error": "In our tests on six simple semiconductors and halides, the electrons' coupling lay within 20% of the value that follows from measurements in five (listed by Devreese, arXiv:cond-mat/0004497) and was half of it in CuCl (whose measured phonon we took from memory), and holes, edges of d or f bands and compounds of Pb, Bi or Po weren't tested."}, "notes": ["Masses are in electron masses, at the polar phonons' energy from each band edge, and α is the Fröhlich coupling. The model leaves out short-range forces, which can trap a carrier whatever its α.", "The remaining notes are on the crystal's structure and ground state.", "The gap in r²SCAN is typically 20 to 30% too narrow, by our tests."], "caution": "Some of these results are doubtful; see the notes after them.", "values": {"electron_frohlich_coupling": 5.02, "electron_polaron_binding_meV": 241, "electron_polaron_mass_m_e": null, "hole_frohlich_coupling": 5.71, "hole_polaron_binding_meV": null, "hole_polaron_mass_m_e": null, "mean_longitudinal_polar_phonon_meV": 45}, "structure": {"cell": {"a": 7.567, "b": 5.771, "c": 10.287}, "sites": [["Ba", "4c", -0.0025, 0.25, 0.1956], ["Ba", "4c", 0.3413, 0.25, 0.9147], ["P", "4c", 0.2704, 0.25, 0.5778], ["O", "4c", 0.4785, 0.25, 0.5825], ["O", "8d", 0.2107, 0.0323, 0.6601], ["N", "4c", 0.1835, 0.25, 0.438]], "relaxed_in": "r²SCAN", "starting_structure": "a calculated one from the Open Quantum Materials Database"}, "ground_state": {"method": "r²SCAN", "program": "dft", "energy_above_hull_meV_per_atom": 0, "magnetic_order": "none"}, "notes_on_the_results": {"notes": ["ε∞ is 3.62 and ε₀ is 15.4, and 1/ε∞ − 1/ε₀, as a mean over directions, is 0.211. The longitudinal polar modes that screen most lie between 28 and 119 meV. One mean stands for them only roughly.", "Electrons, at Γ: the conductivity mass is 1.6, and α uses ⟨√m⟩² = 1.7, over 2 bands. Summed over the polar modes, α is 5.02, and with a mean phonon of 45 meV the length √(ħ/2mω) is 7.1 Å. The polaron is bound by 241 meV, and its mass is 9.0. With the band's anisotropy, the coupling is taken to add to the polaron's mass as α = 5.65 would in a round band. The bands' mixing, which is left out, would make the polaron heavier. By direction and band, the masses run from about 0.55 to 3.3 or more, so one mass stands for them only roughly. The polaron's mass counts as no value, since at so strong a coupling it rises steeply with any error in α, and the carrier may trap itself.", "Holes, at Γ: the conductivity mass is 1.5, and α uses ⟨√m⟩² = 2.2. Summed over the polar modes, α is 5.71, and with a mean phonon of 45 meV the length √(ħ/2mω) is 6.2 Å. The polaron is bound by 283 meV, and its mass is 85. With the band's anisotropy, the coupling is taken to add to the polaron's mass as α = 8.86 would in a round band. By direction and band, the masses run from about 0.54 to 8.9 or more, so one mass stands for them only roughly. The polaron's binding and mass count as no value, since so strongly coupled a carrier may well trap itself and hop, which a large polaron's model doesn't describe."]}, "run_times": {"this_property": ["r²SCAN DFPT Γ-point phonons, permittivity and Born charges with their ground state (28 atoms, 24 k-points, further k-points of its own for the field's response): 64 s on 16 vCPUs (AMD EPYC).", "r²SCAN single point with band energies (28 atoms, 24 k-points, bands at 56 k-points): 20 s on 16 vCPUs (Intel Xeon).", "Together these used 22 vCPU-minutes."]}}